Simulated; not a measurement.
{"formula": "BiFeTaO6", "space_group": "P4_2nm", "property": "orbital make-up of the electronic states", "method": {"name": "r²SCAN+U (U = 2.5 eV on Fe), with Löwdin's projections of the states", "program": "our DFT code", "known_error": "In our tests on eleven compounds of Cr to Ni, VASP's U, which acts on other orbitals than our DFT code's, gave the d states 1 to 9 points more of the valence edge, in one made the lowest empty state another band's, and moved the d states' centre up by up to 0.4 eV and the anion's p down by up to 0.6 in the five where those were compared, while another choice of orbitals often changes a share by 10 to 60% of itself."}, "notes": ["Our DFT code projects the states on free atoms' orbitals, made orthogonal by Löwdin's method, and our own script averages over energy, so counts and shares are approximate.", "A shell's centre is the mean energy of the middle 80% of its filled states, over all its element's atoms, and its marks are the means around their 10% and 90% points. Its count includes its share of the bonds, so a formally empty shell has one too.", "What a shell has below the lowest energy that is counted, as in the 2s bands of N, O and F, is left out, so its count can be short.", "Energies are from the Fermi level, and states are counted down to −12 eV, or −17 for Bi 6s. A shell may have gaps between its marks, so its centre is a mean and needn't be a level. Weight in a distant band can pull a mark far out, and the centre too.", "The U lowers the filled states of the shell that it acts on and raises the empty ones, so these figures depend on its size.", "Densities of states are of both spins, and are converged to about 5%, except beside narrow peaks and in dips. Those at the Fermi level are averaged over about 0.1 eV, so beside a steep edge they take in its tail.", "The rest of the states lies in shells that aren't named, such as most elements' outer s, or in no orbital, as between the atoms. Most metals' empty p shells aren't projected on, so their neighbours' counts and shares take in part of that weight.", "These states are calculated without spin–orbit coupling, which would split Bi 6p and Ta 5d.", "The remaining notes are on the crystal's structure and ground state.", "r²SCAN+U can choose the wrong magnetic order, or give one to a crystal that really has none."], "caution": "The crystal's structure or ground state is in some doubt; see the notes after the results.", "structure": {"cell": {"a": 4.801, "c": 9.684}, "sites": [["Bi", "2a", 0, 0, 0], ["Fe", "2a", 0, 0, 0.3277], ["Ta", "2a", 0, 0, 0.6677], ["O", "4c", 0.1769, 0.1769, 0.4976], ["O", "4c", 0.203, 0.203, 0.8097], ["O", "4c", 0.2055, 0.2055, 0.1755]], "relaxed_in": "r²SCAN+U (U = 2.5 eV on Fe)", "starting_structure": "a calculated one from the Alexandria database"}, "values": {"filled_shells": {"Bi 6s": {"electrons_per_atom": 1.5, "centre_eV": -8.65, "lower_mark_eV": -10.3, "upper_mark_eV": -0.5}, "Bi 6p": {"electrons_per_atom": 1.1, "centre_eV": -4.99, "lower_mark_eV": -6.7, "upper_mark_eV": -2.8}, "Fe 3d": {"electrons_per_atom": 5.6, "centre_eV": -6.59, "lower_mark_eV": -7.6, "upper_mark_eV": -2.7}, "Ta 5d": {"electrons_per_atom": 2.3, "centre_eV": -4.62, "lower_mark_eV": -6.7, "upper_mark_eV": -2.2}, "O 2p": {"electrons_per_atom": 5.0, "centre_eV": -3.46, "lower_mark_eV": -6.1, "upper_mark_eV": -1.5}}, "states_at_the_fermi_level_per_eV_per_atom": 0.062, "mean_states_per_eV_per_atom_in_ranges_from_the_fermi_level": {"−1.5 to 0 eV": 0.25, "−0.3 to 0 eV": 0.19, "0 to 0.3 eV": 0.14, "0 to 1.5 eV": 0.074}, "shares_at_the_fermi_level_percent": {"O 2p": 57, "Bi 6s": 23, "Ta 5d": 8, "Fe 3d": 5, "Bi 6p": 1, "the rest": 5}, "states_at_the_fermi_level_per_eV_per_atom_of_its_element": {"Bi 6s": 0.13, "Bi 6p": 0.006, "Fe 3d": 0.027, "Ta 5d": 0.045, "O 2p": 0.053}}, "ground_state": {"method": "r²SCAN+U", "program": "our DFT code", "energy_above_hull_meV_per_atom": 107, "magnetic_order": "antiferromagnetic"}, "notes_on_the_results": {"notes": ["Within 1.5 eV of the Fermi level the density of states, per eV and atom and averaged over about 0.1 eV, is highest (0.82) at −1.40 eV. Within 1.5 eV of the Fermi level it is lowest (0.000) at +1.15 eV.", "The remaining notes are on the crystal's structure and ground state.", "The electrons with a U may settle in several states, and this is the lowest that a search found in this cell.", "The crystal comes out as a metal with its U, which suits insulators: a U favours moments, and an order of charges or orbitals that would open a gap can be missed."]}, "run_times": {"this_property": ["Our DFT code, r²SCAN+U single point with density of states (36 atoms, 128 k-points, 686-point k-mesh for the density of states, spin-polarised): 6.1 min on 16 vCPUs (AMD EPYC)."]}}